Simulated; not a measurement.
{"formula": "SrMnSeO6", "space_group": "P312", "property": "dielectric response", "method": {"name": "r²SCAN+U (U = 1.7 eV on Mn) finite displacements for the vibrations and the Born charges, by forces and Berry phases, and HSE06 perturbation theory for the electronic permittivity, at 0 K, in its magnetic order and averaged over that order's domains", "program": "dft", "known_error": "In our tests of this method on magnetic insulators in which HSE06 gave a value, most of them with a U, the electronic permittivity was typically 5% from the measured one (12 crystals, whose mean errors reached 10%), and the static one typically 7% (15, many measured at room temperature, whose mean errors reached 21%)."}, "notes": ["Perturbation theory here doesn't take r²SCAN with spin, so the electronic permittivity is HSE06's, on the same structure.", "The indices and the reflectance, at normal incidence, hold well below the gap and above the vibrations, and the polarisability is by Clausius and Mossotti's relation. A single permittivity is a mean over directions, and the single index and the reflectance follow from the mean electronic permittivity. The principal indices are listed lowest first, and the birefringence is their spread.", "Tensors have x along a and y in the plane of a and b, and a Born tensor is that of the atom at its site's listed position, with a row for each direction of the field.", "The listed frequencies are harmonic, at Γ and transverse, with each degenerate set given once. Stability away from Γ wasn't calculated.", "The static permittivity is for a cell that keeps its shape, so it leaves out any part from a piezoelectric strain.", "The remaining notes are on the crystal's structure and ground state.", "In our tests on oxides, the gap in r²SCAN with a U missed measured ones by 0.5 eV on average, and was about as often too wide as too narrow.", "r²SCAN+U can choose the wrong magnetic order, or give one to a crystal that really has none."], "values": {"static_permittivity": 10.6, "electronic_permittivity": 3.96, "ionic_permittivity": 6.62, "refractive_index": 1.99, "principal_refractive_indices": [1.735, 2.105, 2.105], "birefringence": 0.37, "reflectance_below_the_gap": 0.11, "electronic_polarisability_Å3_per_formula_unit": 13.4, "static_permittivity_tensor": [[12.4, 0, 0], [0, 12.4, 0], [0, 0, 6.92]], "electronic_permittivity_tensor": [[4.43, 0, 0], [0, 4.43, 0], [0, 0, 3.01]], "born_charges_e": [{"site": "Sr", "mean": 2.79, "tensor": [[2.4, 0, 0], [0, 2.4, 0], [0, 0, 3.56]]}, {"site": "Mn", "mean": 3.48, "tensor": [[4.31, 0, 0], [0, 4.31, 0], [0, 0, 1.81]]}, {"site": "Se", "mean": 4.74, "tensor": [[5.96, 0, 0], [0, 5.96, 0], [0, 0, 2.3]]}, {"site": "O", "mean": -1.83, "tensor": [[-1.45, 0.39, 0.4], [0.11, -2.78, -0.27], [0.45, -0.05, -1.28]]}], "infrared_active_frequencies_cm-1": [129, 158, 243, 252, 292, 369, 429, 495, 535, 576, 584, 670, 707], "permittivity_that_each_adds": [1.59, 0.97, 0.02, 0.06, 0.07, 1.21, 0.23, 1.83, 0.33, 0.07, 0.04, 0.21, 0.0], "other_optical_frequencies_cm-1": [353, 652, 714], "highest_polar_longitudinal_frequency_cm-1": 746}, "structure": {"cell": {"a": 4.91, "c": 5.411}, "sites": [["Sr", "1a", 0, 0, 0], ["Mn", "1d", "1/3", "2/3", 0.5], ["Se", "1f", "2/3", "1/3", 0.5], ["O", "6l", 0.3873, 0.0145, 0.6902]], "relaxed_in": "r²SCAN+U (U = 1.7 eV on Mn)", "starting_structure": "a calculated one, made by putting other elements into a structure from the Materials Project or the Crystallography Open Database and relaxing it with the learned potential PET-OMat"}, "ground_state": {"method": "r²SCAN+U", "program": "dft", "energy_above_hull_meV_per_atom": 81, "magnetic_order": "antiferromagnetic"}, "notes_on_the_results": {"notes": ["Of the 6.62 that the ions add to the mean permittivity, 1.83 comes from the vibration at 495 cm⁻¹ (kinetic energy 81% O and 17% Mn), 1.59 from that at 129 cm⁻¹ (72% Sr and 13% O) and 1.21 from that at 369 cm⁻¹ (80% O and 12% Mn). The polar vibrations' mean frequency, weighted by what each adds and taken over inverse squares, is 206 cm⁻¹.", "The lowest optical vibration's kinetic energy is 72% Sr and 13% O, and the highest one's 100% O.", "For comparison, the crystal was relaxed again and calculated wholly in PBEsol, with a U of 3.9 eV on Mn. Its volume there is 0.4% smaller. Its gap on the k-mesh is then 2.50 eV. That gives a mean electronic permittivity of 4.59 and a static one of 11.3, with the lowest vibration at 127 cm⁻¹. That relaxation, and any run in PBEsol with phonons or Berry phases, count in this record's times, but not in its values."]}, "run_times": {"this_property": ["r²SCAN+U finite-difference Γ-point phonons with their ground state (18 atoms, 72 k-points, spin-polarised): 8.4 min on 16 vCPUs (AMD EPYC).", "r²SCAN+U single point with Berry-phase polarisation, 28 runs (18 atoms, 144 k-points, spin-polarised): 18 to 36 s each on 16 vCPUs (AMD EPYC), summing to 13 min.", "HSE06 single point (18 atoms, 18 k-points, spin-polarised): 35 s on 16 vCPUs (AMD EPYC).", "HSE06 DFPT permittivity and Born charges with their ground state (18 atoms, 18 k-points, further k-points of its own for the field's response, spin-polarised): 4.4 min on 16 vCPUs (AMD EPYC).", "PBEsol+U single point (18 atoms, 40 k-points, spin-polarised): 24 s on 4 vCPUs (AMD EPYC).", "PBEsol+U single point (18 atoms, 168 k-points, spin-polarised): 15 s on 16 vCPUs (AMD EPYC).", "PBEsol+U relaxation (18 atoms, 40 k-points, spin-polarised, 6 steps): 14 s on 16 vCPUs (AMD EPYC).", "PBEsol+U single point with band energies, 3 runs (18 atoms, 168 k-points, spin-polarised): from 16 s (bands at 10 k-points) to 29 s (bands at 95 k-points) on 16 vCPUs (AMD EPYC), summing to 70 s.", "PBEsol+U DFPT Γ-point phonons, permittivity and Born charges with their ground state (18 atoms, 72 k-points, further k-points of its own for the field's response, spin-polarised): 93 s on 16 vCPUs (AMD EPYC).", "Together these used 7.9 vCPU-hours."]}}